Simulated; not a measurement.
{"fragment": "H2O", "formula": "H2O", "covered_by": "O*, 4 in the cell, or 3.9 a nm²", "face": "Ru(0001)", "about": "Part of a network of reactions for the thermal atomic layer deposition of Ru on itself. The slab was cut from the crystal at rev-vdW-DF2's lattice (a = 2.711, c = 4.276 Å), and is 6.4 Å thick, with its lowest 50% of atoms held. In rev-vdW-DF2's tests of this slab with Cl, CO and an adatom, a finer k-mesh than the energies' moved an energy of adsorption by up to 0.01 eV (0.5%), a wider cell (where the site was the same) by 0.01 eV (0.6%), and more held layers by 0.07 eV (3.3%), where the percentages are of those energies' mean size.", "method": "Plane-wave PAW DFT in our DFT code. rev-vdW-DF2 made the structures and vibrations, from starts that learned potentials proposed, and r²SCAN+rVV10, optB88-vdW and RPBE are single points on those structures. optB88-vdW is close kin to rev-vdW-DF2, so their agreement shows little. RPBE has no dispersion, so it binds large fragments too weakly, to the slab and to each other. A star marks what is adsorbed. Energies are electronic, with no zero-point energy unless they say so. PET-MAD ran with D3 dispersion. The slab is Ru64, with its lowest 32 atoms held, in a cell of 1.02 nm² by 22.5 Å, with a dipole correction. Its k-mesh is 2×2 shifted for structures and 3×3 shifted for energies, which are extrapolated from a Gaussian smearing of 0.2 eV. Each energy had a search for lower electronic states. rev-vdW-DF2's also tested for a magnet, and the other methods have spin only where it found one. In a bond or a structure the slab's atoms are marked (s) and the layer's (l), and z is from the slab's highest atom under the layer alone. Atoms count as bonded within 1.22 times the sum of their covalent radii plus 0.1 Å, and hollows of different stacking aren't told apart. Wavenumbers are with the slab held still, so by the reduced mass the stretch of a bond to one of its atoms is too low, by up to about half where that atom is much the lighter. The layer is held still too, so the stretch of a heavy atom's bond to one of its light atoms can be several times too low. The layer's copies are spectators, and whatever the equation names is added to them. Every structure has that same count, which stay whole on the slab but are arranged anew, and its energy is taken against the layer alone, as its own search arranged it, which needn't be the lowest way. What is added can squeeze the spectators into the rest of a small cell, which can cost more than on a wide face at this coverage. Only a metal atom that is added, bare or in a complex, may bond to spectators, and not if one of its ligands is their like. Any other bond to one counts as another species, and so as another step. Whether such a layer would form, or last at a process's temperature, isn't tested here.", "the_layer_alone_in_rev-vdW-DF2": {"copies_by_their_bonds": {"O to 3 Ru": 4}}, "known_errors": ["Against 9 binding energies of H, O and small molecules on Ru, Rh and Ir, derived from measurements, the mean absolute error was 0.33 eV (29% of the mean size) in rev-vdW-DF2, 0.49 (43%) in r²SCAN+rVV10, 0.33 (29%) in optB88-vdW and 0.29 (25%) in RPBE. In rev-vdW-DF2, all of them were too strong. RPBE's error is mostly that of NH₃ and two alkanes, which it binds too weakly or not at all. In rev-vdW-DF2, 7 differences between them of over 0.2 eV (0.61 on average) were 25% off, and 100% had the right sign. So rev-vdW-DF2 missed our pass mark (0.2 eV and 25%, with differences under 50% off and 85% right in sign). Trends between faces are barely tested. No measured case had a halogen, a precursor or a large ligand, or was on Mo or a compound.", "That check is of clean faces. Among spectators only two values were checked, water's binding among O on Ru and CO's barrier to burning among O on Rh (with 0.44 of a layer, against the measured 0.5), and the mean absolute error was 0.18 eV (20% of the mean size) in rev-vdW-DF2, 0.33 (37%) in r²SCAN+rVV10, 0.18 (21%) in optB88-vdW and 0.27 (30%) in RPBE. These are too few for a pass.", "A lower arrangement may exist. A fragment that is no step's reactant has seldom had such a start.", "Of 161 random states and tops on covered faces, a search twice as long from another seed found one lower by over 0.1 eV for 29 (18%), by 1.12 eV at most, and only a higher one for 25. It found one for 1 of the 2 that had none.", "In 14 random cases with no spin in the narrower cells, VASP's r²SCAN+rVV10 gave the saddles' heights over their two ends within 0.008 eV of this program's on average (1.0% of their mean size), and 0.04 eV at worst."], "search": "The learned potential PET-MAD relaxed 56 starts, and then 32 changes to the lowest. Another learned potential relaxed the lowest again. DFT relaxed 2 of the proposed structures.", "reaction": "H2O(g) → H2O*", "its_energy_eV": {"covered": {"rev-vdW-DF2": -0.85, "r²SCAN+rVV10": -1.01, "optB88-vdW": -0.86, "RPBE": -0.35, "range": "0.66 eV, 86% of their mean size (0.16 eV without RPBE)", "signs": "agree"}, "clean": {"rev-vdW-DF2": -0.61, "r²SCAN+rVV10": -0.74, "optB88-vdW": -0.61, "RPBE": -0.17}}, "rise_from_the_clean_face_eV": {"rev-vdW-DF2": -0.24, "r²SCAN+rVV10": -0.27, "optB88-vdW": -0.25, "RPBE": -0.18, "range": "0.09 eV, 38% of their mean size (0.03 eV without RPBE)", "signs": "agree"}, "in_rev-vdW-DF2": {"bonded": "O to 1 Ru", "bonded_on_the_clean_face": "O to 1 Ru", "bonds_to_the_slab_Å": {"O1–Ru(s)": [2.25]}, "own_bonds_Å": {"O1–H2": 0.98, "O1–H3": 0.98}, "bader_charge_e": 0.08, "bader_charges_e": {"O1": -1.09, "H2": 0.59, "H3": 0.59}, "work_function_eV": {"the_layer_alone": 5.46, "with_it": 4.92}, "wavenumbers_cm-1": "95 120 219 272 558 632 1554 3533 3626", "to_the_nearest_spectators_Å": ["H2–O(l) 2.47", "H3–O(l) 2.48", "O1–O(l) 3.39"], "structure_Å": "O1 0.00 0.00 2.19; H2 -0.78 -0.53 2.45; H3 0.78 -0.53 2.45; Ru(s) 0.00 0.08 -0.06; O(l) -2.67 -1.46 1.16; O(l) 2.69 -1.46 1.16; O(l) 0.01 3.22 1.13"}, "run_times": ["a search for a fragment's layers with the learned potential PET-MAD (82 atoms): 707 s on 16 vCPUs (AMD EPYC).", "anneals by molecular dynamics, and relaxations with a learned potential, and not DFT (68 atoms): 100 s on one shared H100.", "relaxations with a learned potential, and not DFT, 2 runs (68 to 71 atoms): 1 s each on one shared H100.", "rev-vdW-DF2 relaxation of a slab in our DFT code, 6 runs (68 to 71 atoms): 27 to 48 s each on 16 vCPUs (AMD EPYC).", "rev-vdW-DF2 single point on a slab in our DFT code, with a search for lower electronic states, 3 runs (68 to 71 atoms): 15 to 281 s each on 16 vCPUs (AMD EPYC).", "a search for a fragment's poses with the learned potential PET-MAD (67 atoms): 61 s on 16 vCPUs (AMD EPYC).", "a search for a fragment's poses among spectators with the learned potential PET-MAD (71 atoms): 117 s on 16 vCPUs (AMD EPYC).", "r²SCAN+rVV10 single point on a slab in our DFT code, with a search for lower electronic states, 2 runs (68 to 71 atoms): 112 to 116 s each on 16 vCPUs (AMD EPYC).", "optB88-vdW single point on a slab in our DFT code, with a search for lower electronic states, 2 runs (68 to 71 atoms): 42 to 53 s each on 16 vCPUs (AMD EPYC).", "RPBE single point on a slab in our DFT code, with a search for lower electronic states, 2 runs (68 to 71 atoms): 25 to 31 s each on 16 vCPUs (AMD EPYC).", "rev-vdW-DF2 force constants of an adsorbate by finite differences in our DFT code (71 atoms): 184 s on 16 vCPUs (AMD EPYC)."]}